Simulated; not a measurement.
{"formula": "Gd3NbO7", "space_group": "C222_1", "property": "magnetic ordering temperature, exchange couplings and magnons", "method": {"name": "r²SCAN fit to collinear orders' energies, with a classical Monte Carlo", "program": "The DFT code and UppASD 6.0.2", "known_error": "Our tests had too few crystals with such spins to give its error."}, "notes": ["These values belong to the calculated collinear order, which may well not be the real one, and another order would have others.", "The couplings are from the energies of collinear orders, with the relaxed crystal held. 24 runs were made, in cells of up to 44 atoms. The k-meshes have 16 to 36 points.", "The model leaves out anisotropy, which can hold a collinear order against a small gain.", "The Curie–Weiss temperature is much rougher than an ordering temperature, and can have the wrong sign where couplings compete.", "A coupling's neighbours are the number of such pairs that an atom of its first site has, on average.", "With the same couplings, quantum spins S would have mean-field and Curie–Weiss temperatures (S + 1)/S times as large as these classical ones.", "The model leaves out the spins' dipolar energy, which matters where they order at a few kelvin.", "An element's sites are numbered as they come in the structure.", "The remaining notes are on the crystal's structure and ground state.", "In a wide-gap oxide of Ti, V, Nb, Ta, Mo or W, the gap in r²SCAN is typically 0 to 15% below the measured edge of absorption, by our tests.", "r²SCAN can choose the wrong magnetic order, or give one to a crystal that really has none."], "caution": "Some of these results are doubtful; see the notes after them.", "values": {"neel_temperature_K": null, "mean_field_temperature_K": null, "curie_weiss_temperature_K": -16, "model_keeps_the_order": false, "magnon_bandwidth_meV": null, "mean_spins_with_what_they_induce_μB": {"Gd1": 7.0, "Gd2": 7.0}, "chief_couplings": [{"pair": "Gd2–Gd2", "distance_Å": 3.54, "neighbours": 1, "spins": "opposed", "J_meV": -0.66}, {"pair": "Gd2–Gd2", "distance_Å": 3.79, "neighbours": 2, "spins": "opposed", "J_meV": -0.45}, {"pair": "Gd2–Gd2", "distance_Å": 5.32, "neighbours": 2, "spins": "opposed", "J_meV": -0.03}, {"pair": "Gd2–Gd2", "distance_Å": 5.46, "neighbours": 2, "spins": "parallel", "J_meV": -0.02}, {"pair": "Gd1–Gd2", "distance_Å": 3.6, "neighbours": 2, "spins": "parallel", "J_meV": -0.71}, {"pair": "Gd1–Gd2", "distance_Å": 3.7, "neighbours": 2, "spins": "opposed", "J_meV": -0.73}, {"pair": "Gd1–Gd2", "distance_Å": 3.82, "neighbours": 2, "spins": "opposed", "J_meV": -0.29}, {"pair": "Gd1–Gd2", "distance_Å": 4.01, "neighbours": 2, "spins": "parallel", "J_meV": -0.18}, {"pair": "Gd1–Gd1", "distance_Å": 3.8, "neighbours": 2, "spins": "opposed", "J_meV": -0.79}]}, "structure": {"cell": {"a": 7.601, "b": 10.618, "c": 7.522}, "sites": [["Gd", "4a", 0.0349, 0, 0], ["Gd", "8c", 0.2324, 0.2685, 0.7593], ["Nb", "4a", 0.5024, 0, 0], ["O", "4b", 0, 0.1288, 0.25], ["O", "4b", 0, 0.5653, 0.25], ["O", "4b", 0, 0.8612, 0.25], ["O", "8c", 0.1762, 0.3729, 0.0439], ["O", "8c", 0.204, 0.3778, 0.4771]], "relaxed_in": "r²SCAN", "starting_structure": "a calculated one from the Materials Project"}, "ground_state": {"method": "r²SCAN", "program": "dft", "energy_above_hull_meV_per_atom": 0, "magnetic_order": "antiferromagnetic", "kind_of_order_is_decided_in_this_method": false}, "notes_on_the_results": {"notes": ["They are fitted to E = −Σ J e·e over pairs of unit vectors, so a positive J favours parallel spins. There are 16 couplings, out to 6.5 Å, which take in those of longer bonds. Of the couplings, 7 are too small to tell from none, and taken as none. The fit misses the energies by 0.01 meV per spin, where those energies span 3.0 meV per spin.", "All of one atom's couplings add up to: Gd1 +1.84, Gd2 +1.70 meV. In such a sum each counts as positive where it favours this order. In the model, parallel spins lie 3.0 meV per spin above this order, with the structure held.", "Cooled in UppASD, the model ends in a spiral or canted state, 0.12 meV per spin below this order. That gain is 12.5% of the cooled state's energy. In that state the Gd1–Gd2 pairs at 3.60 Å that are parallel in this order have a mean cosine of −0.23, and the Gd2–Gd2 pairs at 3.79 Å that are opposed in this order have a mean cosine of −0.31.", "In a classical Monte Carlo (UppASD) the cooled state orders at 2.5 K, against 8.9 K in mean field. Since that state isn't the collinear order that was calculated, neither of its temperatures is given as a value.", "The remaining notes are on the crystal's structure and ground state.", "The magnetic order is undecided, since the lowest states are too close to rank with confidence.", "The gap depends on the order: in r²SCAN and on the same k-points, another state, with a net moment of 7.0 μB per formula unit, has a gap that is 0.16 eV narrower."]}, "run_times": {"this_property": ["r²SCAN single point, 6 runs (22 atoms, 36 k-points, spin-polarised): 86 s to 3.5 min each on 4 vCPUs (AMD EPYC), summing to 14 min.", "r²SCAN single point, 18 runs (spin-polarised): from 27 s (22 atoms, 36 k-points) to 3.0 min (44 atoms, 18 k-points) on 16 vCPUs, summing to 21 min.", "UppASD, classical Heisenberg Monte Carlo temperature scan with the model's ground state (6 spins and 32 couplings per cell, supercells of some thousands of spins): 38 s on 16 vCPUs (AMD EPYC).", "Together these used 6.7 vCPU-hours."]}}